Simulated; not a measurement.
{"material": "amorphous SiO₂/largely crystalline HfO₂ with an oxide layer of 50% Be and 50% Ge", "family": "dipole layers between amorphous silica and largely crystalline hafnia", "design": {"dopant": "Be", "codopant": "Ge", "share": 50}, "added_cations_1e14_per_cm2": {"Be": 3.63, "Ge": 3.63}, "method": "Learned potentials made this structure. NEP89 quenched the two films, and PET-MAD relaxed them, and then, with every mass set to 25 u, melted the middle of the stack at 5000 K, held it at 3200 K for 4.5 ps, cooled it to 1400 K in 9 ps and then to 100 K, and relaxed it. r²SCAN at 500 eV (PAW, Γ point, dipole correction) then relaxed it for up to 12 steps, towards 0.12 eV/Å. Atoms tagged 0 stayed where the potentials put them, and those tagged 2 moved as one body. The undoped stacks' and crystalline oxides' values were calculated beforehand in the DFT code, with the same PAW files. A threshold shift is the vacuum step of a blank, which is the same stack with a layer of HfO₂, less this stack's.", "check_against_measurements": "This method missed its check: for six elements, differences between mean shifts were 0.32 V off, where 0.25 was allowed and predicting no change gives 0.44. That supports a large change's direction, and not its size. The other quantities are unchecked. No measured shift was compared for Be. No measured shift was compared for Ge.", "limits": "There is no silicon channel, gate metal or fixed charge, and the layer was put at the interface by hand. The potentials have no explicit long-range electrostatics. PET-MAD's energies favour large dipoles more than r²SCAN's do, so it probably exaggerates differences between layers. The slab's free faces can set its gap. The melt's height is fixed by an assumed volume for each oxide, which the added thickness mostly repeats.", "note": "This is one small glass. Its step scatters from glass to glass by 0.6 to 1.2 V, depending on the layer, so only the mean of many is a prediction. A state's shares are as the DFT code divides it among the atoms, and another division would give other shares.", "zero_of_the_shifts": "The blank only adds HfO₂ to HfO₂, which should shift nothing, yet its vacuum step lies 0.26 ± 0.05 V from that of the stack with no layer, for an unknown cause. So the zero of these shifts is unsure by about that much, and those from the blank were mostly more negative than the measured ones.", "threshold_shift_of_all_cells_V": {"mean": 0.158, "standard_error": 0.072, "cells": 126, "mean_from_the_stack_with_no_layer": 0.423}, "r2SCAN": {"vacuum_step_hafnia_less_silica_eV": -2.081, "slab_gap_eV": 4.065, "highest_filled_state_shares": {"Si": 0.01, "O": 0.94, "Hf": 0.03, "Ge": 0.0, "Be": 0.02}, "lowest_empty_state_shares": {"Si": 0.0, "O": 0.43, "Hf": 0.51, "Ge": 0.05, "Be": 0.01}, "threshold_shift_V": 0.059, "largest_force_left_eV_per_angstrom": 0.074, "dopants": {"Be": {"effective_coordination_number": 3.61, "oxygen_bond_angstrom": 1.597, "share_of_its_oxygens_on_Si": 0.15, "share_of_its_oxygens_on_Hf": 1.0}, "Ge": {"effective_coordination_number": 3.95, "oxygen_bond_angstrom": 1.75, "share_of_its_oxygens_on_Si": 0.62, "share_of_its_oxygens_on_Hf": 0.38}}, "Si_O_Si_bridges": 40, "oxygens_on_one_Si": 16, "O_O_bonds": 0}, "structure_from_the_learned_potentials": {"cell_angstrom": [10.5, 10.5, 28.0], "elements": "Si O Si O Si O Si Si O O O Si O Si O O O Si O O O O Si O Si O O O O Si O O O O O O Si Si Si Si Si O O O O O Si O O O O O O O O O Si O O O Si Si O O O Si O Si O O Si Si O O Hf Hf O O Hf O Hf O O O O Hf Hf O Hf O Hf O O Hf O O O O O Hf O Hf O O O O Hf O O O O Hf O O Hf O O Hf Hf O O Hf O Hf Hf O Hf O O O Hf O O O Hf O O O O O O Hf Hf O O O Ge O O Be Be Ge Be O Be O O Ge O O O O Ge O", "tags": "01010000111111011111110110011001001011101000011110000010000101001101001012122112212112211222111221112121111122121111221112221212122122122212122211111111111111111111", "positions_angstrom": [[3.743, 9.258, 7.197], [4.842, 4.471, 10.201], [0.996, 9.025, 6.355], [4.771, 1.924, 10.994], [5.669, 6.847, 7.363], [3.729, 0.395, 7.41], [1.188, 6.043, 6.036], [9.689, 3.949, 5.804], [10.397, 9.058, 12.023], [10.469, 4.807, 14.872], [8.89, 4.41, 12.489], [8.744, 1.376, 9.309], [2.536, 5.584, 11.224], [1.617, 4.301, 10.803], [6.398, 7.084, 8.788], [0.99, 3.824, 12.224], [9.696, 1.565, 15.529], [8.204, 3.074, 11.914], [0.367, 4.621, 9.816], [9.392, 0.312, 10.365], [6.625, 3.498, 12.092], [3.252, 0.692, 12.611], [3.985, 4.706, 6.157], [1.958, 2.164, 14.425], [6.268, 10.148, 14.3], [5.349, 4.508, 5.231], [6.988, 3.467, 7.065], [8.524, 2.667, 10.339], [7.804, 0.057, 14.584], [10.188, 5.199, 8.47], [9.614, 4.097, 7.432], [0.695, 0.953, 12.363], [8.946, 6.193, 8.754], [3.477, 3.138, 6.395], [4.532, 2.738, 13.6], [4.702, 2.614, 8.477], [8.453, 1.545, 14.513], [10.216, 7.651, 11.246], [4.202, 3.01, 9.95], [4.295, 1.884, 7.093], [1.895, 0.875, 13.459], [2.595, 9.152, 6.047], [4.532, 5.652, 7.407], [8.241, 4.316, 5.099], [0.747, 9.041, 7.966], [2.579, 3.185, 10.112], [3.128, 6.128, 12.623], [8.714, 7.793, 10.568], [0.923, 7.602, 10.103], [8.18, 1.117, 6.061], [0.695, 7.567, 5.688], [9.844, 1.242, 8.07], [0.072, 10.287, 5.867], [0.232, 5.026, 5.218], [1.504, 10.117, 10.207], [2.716, 5.594, 5.632], [6.854, 4.629, 5.913], [5.634, 1.477, 6.28], [7.288, 1.22, 8.471], [8.629, 1.871, 12.921], [9.772, 1.103, 6.419], [0.234, 10.422, 11.21], [5.046, 8.304, 6.86], [3.22, 8.6, 8.59], [7.157, 5.875, 10.904], [7.757, 6.768, 9.707], [6.85, 6.189, 6.423], [1.678, 8.799, 9.257], [0.929, 5.877, 7.647], [10.278, 2.436, 5.62], [4.646, 1.483, 12.543], [7.044, 1.832, 6.975], [9.638, 6.537, 17.321], [3.017, 3.069, 20.888], [5.1, 1.559, 17.427], [1.768, 6.561, 22.475], [5.871, 4.816, 22.899], [1.61, 4.89, 18.93], [2.6, 9.925, 18.766], [0.622, 4.812, 22.901], [1.769, 3.063, 22.475], [1.622, 1.251, 18.996], [8.266, 3.063, 20.889], [3.89, 10.358, 17.358], [8.764, 3.781, 17.039], [9.68, 8.311, 21.371], [7.018, 3.064, 22.475], [0.699, 7.849, 15.395], [2.544, 3.06, 18.76], [0.624, 8.312, 22.895], [4.431, 8.315, 21.37], [5.545, 10.065, 21.085], [6.853, 1.106, 18.388], [5.527, 6.986, 15.543], [4.172, 4.624, 19.202], [0.624, 1.314, 22.898], [8.265, 6.567, 20.888], [9.309, 1.462, 19.058], [2.534, 5.316, 13.945], [3.343, 3.519, 14.9], [3.064, 4.817, 22.847], [8.293, 6.528, 18.867], [0.294, 6.56, 21.085], [4.227, 1.603, 19.208], [1.687, 8.03, 18.48], [2.152, 5.707, 16.671], [7.949, 9.919, 18.812], [9.463, 8.327, 19.254], [0.296, 3.064, 21.084], [3.015, 10.063, 20.887], [9.141, 9.892, 17.241], [9.681, 4.812, 21.372], [4.153, 8.305, 19.228], [9.346, 4.724, 19.301], [0.003, 1.214, 17.363], [1.856, 10.04, 14.391], [8.315, 1.317, 22.846], [1.767, 10.062, 22.472], [0.084, 8.402, 17.224], [1.194, 10.12, 17.195], [3.444, 7.642, 15.363], [9.681, 1.314, 21.371], [5.873, 1.314, 22.9], [7.017, 6.564, 22.474], [7.923, 3.236, 18.838], [3.066, 8.314, 22.845], [2.96, 6.361, 18.64], [3.065, 1.316, 22.84], [6.932, 8.138, 18.861], [8.312, 4.815, 22.843], [4.431, 4.815, 21.372], [0.921, 3.024, 17.291], [8.316, 8.314, 22.847], [8.265, 10.065, 20.889], [0.285, 4.875, 16.85], [5.545, 3.064, 21.086], [3.016, 6.564, 20.888], [5.874, 8.317, 22.898], [7.125, 5.708, 15.681], [0.292, 10.063, 21.085], [6.161, 3.475, 17.337], [4.433, 1.314, 21.369], [7.019, 10.064, 22.476], [5.544, 6.566, 21.084], [6.013, 8.551, 14.281], [6.875, 5.059, 18.994], [5.839, 4.958, 11.517], [5.408, 0.331, 15.566], [10.463, 6.507, 12.367], [5.414, 7.89, 18.275], [3.041, 6.063, 15.434], [2.064, 8.332, 14.421], [4.782, 9.654, 16.365], [4.438, 5.236, 15.409], [5.449, 4.986, 18.314], [7.307, 2.681, 14.956], [2.61, 7.667, 12.863], [10.418, 4.911, 13.127], [4.782, 5.924, 12.582], [5.635, 8.525, 16.834], [5.816, 0.447, 12.952], [4.954, 6.388, 17.694], [7.312, 4.031, 16.031], [3.585, 2.832, 16.855]]}, "structure_after_r2SCAN": {"cell_angstrom": [10.5, 10.5, 28.0], "elements": "Si O Si O Si O Si Si O O O Si O Si O O O Si O O O O Si O Si O O O O Si O O O O O O Si Si Si Si Si O O O O O Si O O O O O O O O O Si O O O Si Si O O O Si O Si O O Si Si O O Hf Hf O O Hf O Hf O O O O Hf Hf O Hf O Hf O O Hf O O O O O Hf O Hf O O O O Hf O O O O Hf O O Hf O O Hf Hf O O Hf O Hf Hf O Hf O O O Hf O O O Hf O O O O O O Hf Hf O O O Ge O O Be Be Ge Be O Be O O Ge O O O O Ge O", "tags": "01010000111111011111110110011001001011101000011110000010000101001101001012122112212112211222111221112121111122121111221112221212122122122212122211111111111111111111", "positions_angstrom": [[3.743, 9.258, 7.197], [4.855, 4.488, 10.16], [0.996, 9.025, 6.355], [4.786, 1.948, 10.929], [5.669, 6.847, 7.363], [3.729, 0.395, 7.41], [1.188, 6.043, 6.036], [9.689, 3.949, 5.804], [10.397, 9.04, 11.997], [10.557, 4.675, 14.796], [8.938, 4.305, 12.52], [8.737, 1.374, 9.283], [2.563, 5.583, 11.044], [1.629, 4.287, 10.722], [6.398, 7.084, 8.788], [1.058, 3.807, 12.155], [9.717, 1.359, 15.222], [8.219, 3.052, 11.825], [0.341, 4.591, 9.801], [9.337, 0.273, 10.321], [6.65, 3.499, 12.046], [3.223, 0.65, 12.455], [3.985, 4.706, 6.157], [1.905, 2.114, 14.272], [6.292, 9.952, 13.955], [5.349, 4.508, 5.231], [6.988, 3.467, 7.065], [8.555, 2.706, 10.249], [7.838, -0.186, 14.251], [10.188, 5.199, 8.47], [9.614, 4.097, 7.432], [0.648, 0.963, 12.253], [8.946, 6.193, 8.754], [3.477, 3.138, 6.395], [4.521, 2.637, 13.52], [4.702, 2.614, 8.477], [8.454, 1.315, 14.243], [10.205, 7.634, 11.218], [4.2, 3.035, 9.917], [4.295, 1.884, 7.093], [1.869, 0.84, 13.304], [2.595, 9.152, 6.047], [4.532, 5.652, 7.407], [8.241, 4.316, 5.099], [0.747, 9.041, 7.966], [2.579, 3.17, 10.036], [3.144, 6.162, 12.425], [8.704, 7.811, 10.554], [0.908, 7.586, 10.075], [8.18, 1.117, 6.061], [0.695, 7.567, 5.688], [9.844, 1.242, 8.07], [0.072, 10.287, 5.867], [0.232, 5.026, 5.218], [1.479, 10.103, 10.176], [2.716, 5.594, 5.632], [6.854, 4.629, 5.913], [5.634, 1.477, 6.28], [7.288, 1.22, 8.471], [8.592, 1.737, 12.688], [9.772, 1.103, 6.419], [0.187, 10.394, 11.146], [5.046, 8.304, 6.86], [3.22, 8.6, 8.59], [7.213, 5.853, 10.885], [7.763, 6.781, 9.692], [6.85, 6.189, 6.423], [1.678, 8.781, 9.247], [0.929, 5.877, 7.647], [10.278, 2.436, 5.62], [4.632, 1.409, 12.428], [7.044, 1.832, 6.975], [9.589, 6.401, 16.956], [3.062, 2.882, 20.494], [5.126, 1.368, 17.005], [1.813, 6.374, 22.08], [5.916, 4.628, 22.504], [1.646, 4.701, 18.604], [2.63, 9.721, 18.394], [0.666, 4.624, 22.506], [1.814, 2.876, 22.08], [1.666, 1.043, 18.661], [8.311, 2.875, 20.494], [3.9, 10.17, 16.983], [8.76, 3.581, 16.694], [9.725, 8.124, 20.976], [7.063, 2.876, 22.08], [0.715, 7.724, 15.056], [2.586, 2.849, 18.414], [0.669, 8.124, 22.5], [4.476, 8.128, 20.976], [5.59, 9.878, 20.69], [6.897, 0.985, 17.992], [5.562, 6.815, 15.152], [4.215, 4.44, 18.827], [0.668, 1.126, 22.503], [8.31, 6.379, 20.493], [9.339, 1.244, 18.711], [2.48, 5.38, 13.718], [3.25, 3.491, 14.695], [3.109, 4.629, 22.452], [8.263, 6.362, 18.486], [0.339, 6.372, 20.69], [4.287, 1.403, 18.816], [1.707, 7.826, 18.143], [2.171, 5.575, 16.406], [7.975, 9.758, 18.428], [9.475, 8.157, 18.88], [0.341, 2.876, 20.69], [3.06, 9.875, 20.492], [9.163, 9.71, 16.877], [9.726, 4.624, 20.977], [4.195, 8.121, 18.831], [9.433, 4.55, 18.861], [0.046, 1.016, 17.03], [1.849, 10.002, 14.222], [8.36, 1.13, 22.452], [1.812, 9.874, 22.077], [0.097, 8.214, 16.887], [1.216, 9.919, 16.872], [3.458, 7.603, 15.121], [9.726, 1.127, 20.976], [5.918, 1.126, 22.505], [7.062, 6.377, 22.079], [7.906, 3.015, 18.456], [3.11, 8.126, 22.45], [3.036, 6.192, 18.266], [3.11, 1.128, 22.445], [6.948, 7.978, 18.512], [8.357, 4.627, 22.448], [4.476, 4.627, 20.977], [0.953, 2.819, 17.001], [8.361, 8.127, 22.452], [8.31, 9.878, 20.494], [0.284, 4.697, 16.814], [5.589, 2.877, 20.691], [3.06, 6.377, 20.493], [5.918, 8.129, 22.503], [7.128, 5.487, 15.25], [0.337, 9.875, 20.69], [6.142, 3.346, 16.985], [4.478, 1.126, 20.974], [7.064, 9.876, 22.081], [5.589, 6.378, 20.689], [6.02, 8.366, 13.877], [6.914, 4.844, 18.671], [5.876, 4.952, 11.458], [5.423, 0.112, 15.222], [10.447, 6.458, 12.3], [5.466, 7.713, 17.887], [3.009, 6.028, 15.171], [2.083, 8.304, 14.162], [4.773, 9.429, 15.998], [4.396, 5.159, 15.125], [5.499, 4.774, 17.933], [7.254, 2.358, 14.762], [2.667, 7.717, 12.597], [10.478, 4.867, 13.081], [4.8, 5.947, 12.489], [5.706, 8.349, 16.457], [5.81, 0.337, 12.682], [5.041, 6.209, 17.353], [7.321, 3.829, 15.668], [3.611, 2.675, 16.548]]}, "run_times": ["melt and quench of 2 cells with the learned potential PET-MAD, 64 runs (164 atoms): 3,076 to 6,267 s each on 4 vCPUs (AMD EPYC).", "r²SCAN relaxation, 128 runs (164 atoms): 103 to 547 s each on 16 vCPUs (AMD EPYC, Intel Xeon).", "HSE06 single point, 4 runs (164 atoms): 415 to 1,285 s each on 16 vCPUs (AMD EPYC, Intel Xeon)."]}